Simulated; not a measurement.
{"formula": "Sm2EuBeO5", "space_group": "P2_1/c", "property": "effective masses", "method": {"name": "r²SCAN without spin–orbit coupling or phonons, as the bare bands' conductivity masses, averaged over each edge's carriers at 300 K", "program": "Our DFT code and BoltzTraP2 26.3.1", "known_error": "We have no test on magnets or on bands as narrow as its holes', whose masses depend strongly on the functional, and whose real carriers often hop as small polarons."}, "notes": ["A carrier's mass is the harmonic mean over directions.", "The distance to the next band is the least at one k-point, among the states within 0.1 eV of the edge.", "A density-of-states mass is that of one band with both spins which would hold as many carriers.", "Spin–orbit coupling on its heavy atoms can change the masses markedly.", "Real 4f levels, which are left out, can lie within the gap, and then take the place of a band edge.", "The moments are held in their order, which a real crystal may have lost at 300 K. Another order, even of nearly the same energy, can halve or double a heavy mass.", "Values are capped at 50 mₑ. A heavier mass is only rough, and the interpolation's noise can make it far too light.", "r²SCAN puts europium's filled 4f states too high, so the holes here may be theirs where a real crystal's aren't.", "Coordinates of k are in the reciprocal axes of the conventional cell.", "The remaining notes are on the crystal's structure and ground state.", "Sm is calculated as trivalent, with its 4f electrons held in the core, so their moment and levels are left out. Its PAW file is pslibrary's, regenerated with an added f projector that was set by agreement with VASP.", "r²SCAN can make the volume of a compound of divalent Eu 5% too small. Sm's empty 4f level may really lie below the conduction band, and narrow the gap.", "r²SCAN puts europium's filled 4f states too high, so the real gap may be much wider than r²SCAN's.", "r²SCAN can choose the wrong magnetic order, or give one to a crystal that really has none."], "caution": "Some of these results are doubtful; see the notes after them.", "values": {"electron_mass_mₑ": 0.9, "electron_masses_by_direction_mₑ": {"along b": 0.83, "at 11° from [101]": 0.89, "at 26° from [10−1]": 0.98}, "electron_density_of_states_mass_mₑ": 0.55, "effective_density_of_conduction_states_at_300_K_per_cm3": 1e+19, "conduction_bottom_at": "Γ", "distance_to_the_next_conduction_band_of_its_spin_eV": 0.43, "distance_to_the_conduction_bottom_of_the_other_spin_eV": 0.26, "hole_mass_mₑ": "over 50", "hole_masses_by_direction_mₑ": {"along c": "over 50", "along b": "over 50", "along a": "over 50"}, "hole_density_of_states_mass_mₑ": 23, "effective_density_of_valence_states_at_300_K_per_cm3": 2.8e+21, "valence_top_at": "zone-boundary point k = (0.5, 0, 0)", "distance_to_the_next_valence_band_of_its_spin_eV": 0.0, "distance_to_the_valence_top_of_the_other_spin_eV": "over 3"}, "structure": {"cell": {"a": 7.189, "b": 6.499, "c": 9.44, "beta": 90.3}, "sites": [["Sm", "4e", 0.0233, 0.083, 0.1752], ["Sm", "4e", 0.2507, 0.5963, 0.0236], ["Eu", "4e", 0.4791, 0.0813, 0.1722], ["Be", "4e", 0.2462, 0.1919, 0.9], ["O", "4e", 0.0576, 0.1848, 0.4325], ["O", "4e", 0.2271, 0.6665, 0.7776], ["O", "4e", 0.2322, 0.133, 0.7258], ["O", "4e", 0.2326, 0.5223, 0.4901], ["O", "4e", 0.4394, 0.1937, 0.4334]], "relaxed_in": "r²SCAN", "starting_structure": "a measured one from the Crystallography Open Database"}, "ground_state": {"method": "r²SCAN", "program": "our DFT code", "energy_above_hull_meV_per_atom": 0, "magnetic_order_without_the_4f_moments_of_Sm": "ferromagnetic", "kind_of_order_is_decided_in_this_method": false}, "notes_on_the_results": {"notes": ["Holes, whose edge lies at the zone-boundary point k = (0.5, 0, 0): 66 mₑ along c, 170 along b and 340 along a, with a harmonic mean of 120. Their density-of-states mass, that of one band with both spins which would hold as many carriers as all their valleys do, is 23.3 mₑ. At the edge's own wavevector, the next band of its spin lies 0.06 eV lower. Among the states within 0.1 eV of the edge, that vertical distance falls to zero. The other spin's edge lies about 3.66 eV lower.", "The gap of these bands, 0.77 eV, is well under HSE06's, 2.50, so their edges may be other states than the real ones, or have other shapes.", "The interpolation failed our checks on a uniform k-mesh of 120 points, so these masses are from one of 336, with any finer points near the band edges.", "A check of the slopes at some points suggests that the interpolation makes the holes about 9% too light.", "The remaining notes are on the crystal's structure and ground state.", "The magnetic order is undecided, since the lowest states are too close to rank with confidence.", "The gap depends on the order: in r²SCAN and on the same k-points, another state, with opposed spins and no net moment, has a gap that is 0.11 eV wider."]}, "run_times": {"this_property": ["Our DFT code, r²SCAN single point with band energies, 12 runs (36 atoms, 96 k-points, spin-polarised): from 44 s (bands at 1 k-point) to 3.2 min (bands at 320 k-points) on 16 vCPUs (AMD EPYC), summing to 24 min.", "BoltzTraP2, band interpolation and Boltzmann transport, 2 runs (36 atoms, 31 bands): 11 s (320 irreducible k-points) and 20 s (694 irreducible k-points) on 4 vCPUs (Intel Xeon).", "Together these used 6.6 vCPU-hours."]}}